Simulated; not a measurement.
{"formula": "Ba5OS4", "space_group": "I4", "property": "piezoelectric response", "method": {"name": "r²SCAN+rVV10, from the Berry phases and stresses of strained cells, the Born charges and the vibrations at Γ, at 0 K, with the response to a field in r²SCAN", "program": "dft", "known_error": "In our tests of r²SCAN on three crystals like wurtzite, d₃₃ was 2 to 20% from the measured one, and a soft crystal's coefficients, or those whose electrons' and atoms' parts largely cancel, can be much further off."}, "notes": ["The coefficients are the independent ones of one domain, in Voigt's notation, with x along a and y in the plane of a and b. e is for a held strain, and d for a free crystal. Both change sign in the inverted crystal.", "The remaining notes are on the crystal's structure and ground state.", "The gap in r²SCAN+rVV10 is typically 20 to 30% too narrow, by our tests."], "structure": {"cell": {"a": 9.801, "c": 6.342}, "sites": [["Ba", "2a", 0, 0, 0], ["Ba", "8c", 0.0901, 0.2789, 0.4544], ["O", "2a", 0, 0, 0.4013], ["S", "8c", 0.0945, 0.3002, 0.9507]], "relaxed_in": "r²SCAN+rVV10", "starting_structure": "a calculated one from the Alexandria database"}, "values": {"largest_longitudinal_e_C_per_m2": 0.5, "largest_longitudinal_d_pC_per_N": 6.0, "largest_shear_d_pC_per_N": 5.5, "size_of_hydrostatic_d_pC_per_N": 3.3, "largest_longitudinal_g_mV_m_per_N": 52.4, "largest_thickness_coupling_k2_percent": 2.4, "largest_shear_thickness_coupling_k2_percent": 0.7, "largest_clamped_film_e31f_C_per_m2": 0.15, "largest_harvesting_figure_GPa": 0.2, "e_C_per_m2": {"e14": -0.02, "e15": 0.02, "e31": -0.05, "e33": 0.5}, "d_pC_per_N": {"d14": -1.2, "d15": 0.9, "d31": -1.3, "d33": 6.0}, "elastic_constants_GPa": {"C11": 94.3, "C12": 27.8, "C13": 18.5, "C33": 92.0, "C44": 18.6, "C66": 28.4, "C16": -9.4}}, "ground_state": {"method": "r²SCAN+rVV10", "program": "dft", "energy_above_hull_meV_per_atom": 62, "magnetic_order": "none"}, "notes_on_the_results": {"notes": ["The longitudinal e is largest in size along c, at +0.50 C/m². Of that, −0.12 comes from the electrons with the atoms held, and +0.62 from the atoms' shifts.", "A plate's most nearly longitudinal thickness vibration has a coupling k² of up to 2.4%, with the plate's normal along c. Along it, the static permittivity with the cell held is 12.6, and the stiffness against stretching is 92 GPa. A shear thickness vibration's k² is up to 0.7%, with the normal along (x, y, z) = (0.25, 0.63, 0.74). Its motion is along (x, y, z) = (0.24, 0.69, −0.69), with an e of 0.20 C/m² in size and a stiffness at zero field of 39.0 GPa. The static permittivity along that normal is 18.0.", "In a film that its substrate holds in the plane, the transverse coefficient e₃₁,f, which is the charge on its faces for a stretch in the plane, is up to 0.15 C/m² in size, with the film's normal along c. With that normal, e₃₁,f is −0.15 C/m² for any stretch in the plane. Of the −0.15, +0.06 comes from the electrons with the atoms held, and −0.21 from the atoms' shifts, to which the vibration at 160 cm⁻¹ (79% S and 21% Ba, by kinetic energy) gives −0.19. The harvesting figure e₃₁,f²/ε is up to 0.20 GPa, with the normal along c, where the film's relative permittivity is 12.9.", "In size, the largest longitudinal d is 6.0 pC/N, along c. The largest voltage coefficient g of a plate with electrodes on its faces, which is d over the free crystal's permittivity, both along its normal, is 52.4 mV m/N, along c. The largest shear coefficient of any cut is 5.5 pC/N in size, with the field along any direction 37° from c, and the shear in a plane that contains the field. The hydrostatic coefficient, which is the polarisation that an equal pressure on all sides gives, is 3.3 pC/N in size. For a field along the polar axis, in whichever sense gives the larger result, the least of the three principal strain coefficients is −1.3 pC/N."]}, "run_times": {"this_property": ["r²SCAN+rVV10 finite-difference Γ-point phonons with their ground state (10 atoms, 45 k-points): 44 s on 16 vCPUs (AMD EPYC).", "r²SCAN DFPT permittivity and Born charges with their ground state (10 atoms, 45 k-points, further k-points of its own for the field's response): 23 s on 4 vCPUs (Intel Xeon 6975P-C).", "r²SCAN+rVV10 single point with Berry-phase polarisation, 5 runs (10 atoms, 4×4×4 k-mesh): 16 to 28 s each on 4 vCPUs (AMD EPYC), summing to 1.9 min.", "Together these used 21 vCPU-minutes."]}}